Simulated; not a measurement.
{"formula": "Y2HfIr2In3", "space_group": "Amm2", "property": "relaxed structure and formation energy", "method": {"name": "r²SCAN", "program": "dft", "known_error": "On alloys and other crystals with few anions or none in our tests, it missed measured formation enthalpies by 0.05 eV per atom and volumes by 1.5% on average. Its competing phases and elements may have used any of our builds. Put on one zero, their energies agreed within 0.13 meV per atom in nine of ten, but about one magnetic run in fifty ended in another state."}, "notes": ["A learned potential took the relaxation's first steps, and DFT finished it. No distortion of lower symmetry was looked for, except any that an order of spins or orbitals brings, so the crystal may be unstable against one.", "The values with spin–orbit coupling rest on a further run, with no atom moved. All the others leave it out.", "The hull is built from a list of measured and predicted phases of these elements, in the same method. Most of those were relaxed by a learned potential and then loosely by DFT, which in a few left the potential's cell as it was.", "In our tests the cohesive energies of 22 transition metals missed by 0.4 eV per atom on average, and a compound carries its elements' errors in proportion.", "The states at the Fermi level are averaged over about 0.1 eV.", "A label such as In1 counts that element's sites, in the structure's order.", "The formation energy is relative to hcp Y (ferromagnetic in r²SCAN, unlike the real metal; the moments lower that metal by about 40 meV per Y atom), hcp Hf, fcc Ir and tetragonal In.", "Our list of phases has no other structure of this formula, so none was compared."], "structure": {"cell": {"a": 3.491, "b": 13.123, "c": 7.633}, "sites": [["Y", "4d", 0, 0.2103, 0], ["Hf", "2a", 0, 0, 0.3579], ["Ir", "4e", 0.5, 0.1537, 0.2952], ["In", "2b", 0.5, 0, 0.0207], ["In", "4e", 0.5, 0.1139, 0.6686]], "relaxed_in": "r²SCAN", "before_relaxation": {"source": "a calculated one from the Open Quantum Materials Database", "space_group": "Amm2", "cell": {"a": 3.487, "b": 13.199, "c": 7.701}, "sites": [["Y", "4d", 0, 0.2095, 0], ["Hf", "2a", 0, 0, 0.3618], ["Ir", "4e", 0.5, 0.1541, 0.2963], ["In", "2b", 0.5, 0, 0.0238], ["In", "4e", 0.5, 0.1143, 0.6699]]}}, "values": {"formation_energy_eV_per_atom": -0.717, "energy_above_hull_meV_per_atom": 98, "cohesive_energy_eV_per_atom": 5.22, "band_gap_eV": 0.0, "states_at_fermi_level_per_eV_per_atom": 0.47, "unenhanced_sommerfeld_coefficient_mJ_per_K2_per_mol_of_atoms": 1.1, "density_g_per_cm3": 10.31, "volume_Å3_per_atom": 21.86, "magnetic_order": "none", "formation_energy_with_spin_orbit_eV_per_atom": -0.71, "band_gap_with_spin_orbit_eV": 0.0, "states_at_fermi_level_with_spin_orbit_per_eV_per_atom": 0.48, "dimensions_of_bonding": 3, "is_polar": true, "nearest_neighbours_Å": {"Hf–Ir": 2.71, "Ir–In": 2.9, "Y–Ir": 2.95}, "neighbours": {"Y": "4 Ir at 2.95 Å, 6 In (2 at 3.17, 2 at 3.27 and 2 at 3.32 Å) and 2 Y at 3.49 Å", "Hf": "4 Ir at 2.71 Å, 6 In (2 at 3.11 and 4 at 3.30 Å) and 2 Hf at 3.49 Å", "Ir": "2 Hf at 2.71 Å, 3 In (1 at 2.90, 1 at 2.91 and 1 at 3.20 Å) and 4 Y at 2.95 Å", "In1": "2 Ir at 2.91 Å, 4 In (2 at 3.07 and 2 at 3.49 Å), 2 Hf at 3.11 Å and 4 Y at 3.27 Å", "In2": "2 Ir at 2.90 and 3.20 Å, 4 In (1 at 2.99, 1 at 3.07 and 2 at 3.49 Å), 4 Y (2 at 3.17 and 2 at 3.32 Å) and 2 Hf at 3.30 Å"}, "shortest_distances_of_other_pairs_Å": {"Ir–Ir": 3.49, "Y–Hf": 3.88}, "lowest_mixture_of_other_formulas": [{"formula": "Y3IrIn5", "space_group": "P-62m", "share_of_atoms": 0.375, "formation_energy_eV_per_atom": -0.704, "structure_is_from": "Alexandria"}, {"formula": "Y3Ir2In4", "space_group": "P-6", "share_of_atoms": 0.375, "formation_energy_eV_per_atom": -0.767, "structure_is_by_analogy": true}, {"formula": "HfIr", "space_group": "Cmcm", "share_of_atoms": 0.25, "formation_energy_eV_per_atom": -1.053, "structure_is_by_analogy": true}], "energy_above_that_mixture_meV_per_atom": 98}, "notes_on_the_results": {"notes": ["No lower state came from starting with parallel or opposed spins."]}, "run_times": {"relaxation_and_ground_state": ["The learned potential PET-MAD, first guess at the structure, which DFT may not use (8 atoms): 13 s on 4 vCPUs (Intel Xeon).", "r²SCAN single point, 9 runs (8 atoms): from 10 s (63 k-points, spin-polarised) to 29 s (528 k-points) on 4 vCPUs (AMD EPYC), summing to 2.8 min.", "r²SCAN single point, 4 runs (16 atoms, spin-polarised, light settings): from 17 s to 19 s (both of those: 90 k-points) on 16 vCPUs (AMD EPYC), summing to 71 s.", "r²SCAN relaxation, 2 runs (8 atoms): 11 s (210 k-points, 5 steps) and 15 s (528 k-points, 4 steps) on 16 vCPUs (AMD EPYC).", "r²SCAN single point with band energies (8 atoms, 240 k-points, bands at 226 k-points): 19 s on 16 vCPUs (Intel Xeon).", "r²SCAN single point with density of states (8 atoms, 144 k-points, 1,152-point k-mesh for the density of states): 12 s on 16 vCPUs (Intel Xeon).", "r²SCAN+SOC single point with density of states (8 atoms, 144 k-points, 1,152-point k-mesh for the density of states): 92 s on 16 vCPUs (Intel Xeon).", "Together these used 71 vCPU-minutes."]}}